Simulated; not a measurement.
{"formula": "C30H26F8S2", "space_group": "P-1", "property": "Bader charges", "method": {"name": "r²SCAN+rVV10, with Bader's analysis of the density", "program": "our DFT code", "known_error": "In our tests on over 100 crystals, our DFT code's and VASP's mean charges of an element differed by 0.01 e in the median, and by about 0.3 e at most, in perchlorates, where our DFT code's match a calculation with all the electrons."}, "notes": ["Sites are numbered by element in the order of the structure's list, and are given only where an element's atoms differ by 0.05 e or more.", "A Bader charge is not an oxidation state: in a salt it's usually smaller, and in an alloy it also counts how the atoms share the space.", "Our own script averages the atoms' charges, and gives any maximum of the density on a bond between two like atoms of a non-metal or metalloid to those atoms.", "The remaining notes are on the crystal's structure and ground state.", "In a crystal of molecules, the gap in r²SCAN+rVV10 was typically 35 to 45% narrower than by G₀W₀ in our tests."], "values": {"mean_charges_e": {"C": 0.16, "H": 0.0, "S": 0.29, "F": -0.68}, "charges_of_unlike_sites_e": {"C1": -0.2, "C2": 0.05, "C3": 0.02, "C4": 0.03, "C5": 0.03, "C6": 0.63, "C7": 0.64, "C8": -0.17, "C9": 0.02, "C10": 0.6, "C11": 0.04, "C12": 0.03, "C13": 0.06, "C14": -0.01, "C15": 0.61, "H1": 0.0, "H2": 0.0, "H3": -0.02, "H4": 0.0, "H5": 0.01, "H6": 0.0, "H7": 0.01, "H8": 0.0, "H9": -0.02, "H10": -0.01, "H11": 0.05, "H12": -0.01, "H13": 0.01}, "mean_basin_volumes_Å3": {"C": 8.7, "H": 6.7, "S": 23.7, "F": 15.4}}, "structure": {"cell": {"a": 4.474, "b": 10.56, "c": 13.335, "alpha": 98.66, "beta": 93.62, "gamma": 100.28}, "sites": [["C", "2i", 0.0128, 0.1274, 0.4977], ["C", "2i", 0.2009, 0.9586, 0.5728], ["C", "2i", 0.2156, 0.0925, 0.5708], ["C", "2i", 0.2315, 0.905, 0.7492], ["C", "2i", 0.2396, 0.8458, 0.9256], ["C", "2i", 0.2054, 0.6451, 0.2471], ["C", "2i", 0.2847, 0.535, 0.2788], ["C", "2i", 0.3356, 0.3238, 0.6005], ["C", "2i", 0.3792, 0.9026, 0.6484], ["C", "2i", 0.3556, 0.7695, 0.2904], ["C", "2i", 0.402, 0.7928, 0.0097], ["C", "2i", 0.4078, 0.8527, 0.8301], ["C", "2i", 0.407, 0.2091, 0.6315], ["C", "2i", 0.405, 0.6477, 0.9843], ["C", "2i", 0.482, 0.4482, 0.6449], ["H", "2i", -0.0002, 0.8469, 0.734], ["H", "2i", 0.0124, 0.7848, 0.9048], ["H", "2i", 0.2022, 0.9437, 0.9554], ["H", "2i", 0.2072, 1.005, 0.7785], ["H", "2i", 0.1727, 0.5909, 0.9689], ["H", "2i", 0.2879, 0.811, 0.0791], ["H", "2i", 0.3885, 0.8014, 0.6172], ["H", "2i", 0.3669, 0.0844, 0.1498], ["H", "2i", 0.3634, 0.1525, 0.973], ["H", "2i", 0.4478, 0.7559, 0.7982], ["H", "2i", 0.3851, 0.0466, 0.3392], ["H", "2i", 0.474, 0.3752, 0.0828], ["H", "2i", 0.4823, 0.3865, 0.9528], ["S", "2i", 0.0551, 0.2957, 0.5009], ["F", "2i", -0.0255, 0.6304, 0.1754], ["F", "2i", 0.1337, 0.4167, 0.2369], ["F", "2i", 0.2488, 0.8659, 0.2542], ["F", "2i", 0.3972, 0.5521, 0.6134]], "relaxed_in": "r²SCAN+rVV10", "starting_structure": "a measured one from the Crystallography Open Database"}, "ground_state": {"method": "r²SCAN+rVV10", "program": "our DFT code", "energy_above_hull_meV_per_atom": 197, "magnetic_order": "none"}, "notes_on_the_results": {"notes": ["The remaining notes are on the crystal's structure and ground state.", "Its volume ends 5% smaller than in the measured structure from which it began. The calculation leaves out thermal and zero-point expansion."]}, "run_times": {"this_property": ["Our DFT code, r²SCAN+rVV10 single point with Bader charges (66 atoms, 72 k-points): 43 s on 16 vCPUs (AMD EPYC)."]}}